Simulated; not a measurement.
{"formula": "Fe4AgAl5", "space_group": "P4/mmm", "property": "relaxed structure and formation energy", "method": {"name": "r²SCAN", "program": "dft", "known_error": "On magnetic metals in our tests, it missed measured formation enthalpies by 0.08 eV per atom and volumes by 2% on average. Its competing phases and elements may have used any of our builds. Put on one zero, their energies agreed within 0.13 meV per atom in nine of ten, but about one magnetic run in fifty ended in another state."}, "notes": ["A learned potential took the relaxation's first steps, and DFT finished it. No distortion of lower symmetry was looked for, except any that an order of spins or orbitals brings, so the crystal may be unstable against one.", "The hull is built from a list of measured and predicted phases of these elements, in the same method. Most of those were relaxed by a learned potential and then loosely by DFT, which in a few left the potential's cell as it was.", "In our tests the cohesive energies of 22 transition metals missed by 0.4 eV per atom on average, and a compound carries its elements' errors in proportion.", "The states at the Fermi level are averaged over about 0.1 eV.", "A label such as Fe1 counts that element's sites, in the structure's order.", "The formation energy is relative to ferromagnetic bcc Fe, fcc Ag and fcc Al.", "Our list of phases has no other structure of this formula, so none was compared.", "r²SCAN puts the magnetic metals Cr, Fe and Co too low in energy beside many of their compounds, so one that has been made can seem unstable, most of all where that element is among its competing phases. In our tests, the formation energies of CoSb, Co₂P, Zr₂Co, HfCo₂, FeGe, FeSi and Cr₃Si lay about 0.1 to 0.2 eV per atom above measured ones, but those of Pt's alloys with Cr or Fe (CrPt₃, FePt, FePt₃ and Fe₃Pt) lay about as far below.", "r²SCAN can give a metal moments that are too large, or that the real one lacks, and can choose the wrong order."], "structure": {"cell": {"a": 2.981, "c": 14.634}, "sites": [["Fe", "2g", 0, 0, 0.2142], ["Fe", "2g", 0, 0, 0.4102], ["Ag", "1a", 0, 0, 0], ["Al", "1d", 0.5, 0.5, 0.5], ["Al", "2h", 0.5, 0.5, 0.1246], ["Al", "2h", 0.5, 0.5, 0.3095]], "relaxed_in": "r²SCAN", "before_relaxation": {"source": "a calculated one from the Alexandria database", "space_group": "P4/mmm", "cell": {"a": 2.881, "c": 15.401}, "sites": [["Fe", "2g", 0, 0, 0.2198], ["Fe", "2g", 0, 0, 0.4075], ["Ag", "1a", 0, 0, 0], ["Al", "1d", 0.5, 0.5, 0.5], ["Al", "2h", 0.5, 0.5, 0.1314], ["Al", "2h", 0.5, 0.5, 0.3129]]}}, "values": {"formation_energy_eV_per_atom": -0.167, "energy_above_hull_meV_per_atom": 58, "cohesive_energy_eV_per_atom": 4.12, "band_gap_eV": 0.0, "states_at_fermi_level_per_eV_per_atom": 0.41, "unenhanced_sommerfeld_coefficient_mJ_per_K2_per_mol_of_atoms": 0.97, "density_g_per_cm3": 5.95, "volume_Å3_per_atom": 13.0, "magnetic_order": "antiferromagnetic", "kind_of_order_is_decided_in_this_method": true, "net_moment_μB_per_formula_unit": 0.0, "dimensions_of_bonding": 3, "is_polar": false, "nearest_neighbours_Å": {"Fe–Al": 2.48, "Ag–Al": 2.79}, "neighbours": {"Fe1": "8 Al (4 at 2.48 and 4 at 2.53 Å), 5 Fe (1 at 2.87 and 4 at 2.98 Å) and 1 Ag at 3.13 Å", "Fe2": "8 Al (4 at 2.48 and 4 at 2.57 Å) and 2 Fe at 2.63 and 2.87 Å", "Ag": "8 Al at 2.79 Å, 4 Ag at 2.98 Å and 2 Fe at 3.13 Å", "Al1": "8 Fe at 2.48 Å and 2 Al at 2.79 Å", "Al2": "4 Fe at 2.48 Å, 5 Al (1 at 2.71 and 4 at 2.98 Å) and 4 Ag at 2.79 Å", "Al3": "8 Fe (4 at 2.53 and 4 at 2.57 Å) and 6 Al (1 at 2.71, 1 at 2.79 and 4 at 2.98 Å)"}, "lowest_mixture_of_other_formulas": [{"formula": "Fe3Al4", "space_group": "C2/m", "share_of_atoms": 0.77, "formation_energy_eV_per_atom": -0.251, "structure_is_by_analogy": true}, {"formula": "Ag4Al", "space_group": "P2_13", "share_of_atoms": 0.125, "formation_energy_eV_per_atom": -0.062, "structure_is_by_analogy": true}, {"formula": "Fe2Al", "space_group": "P-3m1", "share_of_atoms": 0.105, "formation_energy_eV_per_atom": -0.227, "structure_is_from": "Alexandria"}], "energy_above_that_mixture_meV_per_atom": 58}, "run_times": {"relaxation_and_ground_state": ["The learned potential PET-OMat, first guess at the structure, which DFT may not use (10 atoms): 7 s on 4 vCPUs (AMD EPYC).", "r²SCAN single point, 23 runs (10 atoms): from 8 s (507 k-points, light settings) to 32 s (676 k-points, spin-polarised) on 4 vCPUs (AMD EPYC), summing to 7.1 min.", "r²SCAN single point, 20 runs (20 atoms, spin-polarised): from 10 s (196 k-points, light settings) to 39 s (200 k-points, light settings) on 16 vCPUs (AMD EPYC), summing to 5.5 min.", "r²SCAN relaxation, 10 runs (spin-polarised): from 9 s (10 atoms, 288 k-points, 2 steps) to 32 s (20 atoms, 160 k-points, 8 steps) on 16 vCPUs (AMD EPYC), summing to 3.2 min.", "r²SCAN single point, 5 runs (20 atoms, spin-polarised, light settings): from 10 s to 15 s (both of those: 196 k-points) on 16 vCPUs (AMD EPYC), summing to 60 s.", "r²SCAN single point with band energies (20 atoms, 392 k-points, bands at 103 k-points, spin-polarised): 29 s on 16 vCPUs (AMD EPYC).", "Together these used 3.2 vCPU-hours."]}}